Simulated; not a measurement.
{"step": "SiHI3* → SiI3* + H*", "face": "NiSi(010)", "about": "Part of a network of reactions for the thermal atomic layer deposition of NiSi on itself. The slab was cut from the crystal at rev-vdW-DF2's lattice (a = 5.156, b = 3.364, c = 5.600 Å), and is 6.7 Å thick, with its lowest 40% of atoms held and Ni and Si outermost. In rev-vdW-DF2 its surface energy is 16% above that of the lowest face that was tried, (111), at chemical potentials midway between those of the film's equilibria with its two neighbouring solids. In rev-vdW-DF2's tests of this slab with Cl, CO and an adatom, a finer k-mesh than the energies' moved an energy of adsorption by up to 0.01 eV (0.9%), a wider cell (where the site was the same) by 0.05 eV (3.9%), and more held layers by 0.03 eV (2.3%), where the percentages are of those energies' mean size. Large adsorbates in the wide cell also shift the top atoms sideways, by up to 0.5 Å, which those tests don't cover. ", "method": "Plane-wave PAW DFT in our DFT code. rev-vdW-DF2 made the structures and vibrations, from starts that learned potentials proposed, and r²SCAN+rVV10, optB88-vdW and RPBE are single points on those structures. optB88-vdW is close kin to rev-vdW-DF2, so their agreement shows little, and RPBE has no dispersion, so it binds large fragments too weakly. A star marks what is adsorbed. Each fragment is alone in its cell on a clean face, where a film that grows is crowded and rough. Energies are electronic, with no zero-point energy unless they say so. The slab is Ni40Si40, with its lowest 32 atoms held, in a cell of 1.16 nm² by 25 Å, with a dipole correction. Its k-mesh is 2×2 shifted for structures and 3×3 shifted for energies, which are extrapolated from a Gaussian smearing of 0.2 eV. Each energy had a search for lower electronic states. rev-vdW-DF2's also tested for a magnet, and the other methods have spin only where it found one. Wavenumbers are with the slab held still, so by the reduced mass the stretch of a bond to one of its atoms is too low, by up to about half where that atom is much the lighter. Reactants and products are each at their lowest found, and apart, from runs that aren't among those timed here. For a metal complex that any cycle doses, a whole silane, H2, O2, O3 and N2O, that is only among the forms in which it lands from the gas. Free molecules and solids were relaxed in rev-vdW-DF2 too, in cells and meshes of their own, and each method has one cutoff for them and the slab. Atoms count as bonded within 1.22 times the sum of their covalent radii plus 0.1 Å, and hollows of different stacking aren't told apart.", "search": "The learned potential PET-MAD began 18 scans and 40 guesses with the bonds half made, and refined the lowest, which it also tried at 24 other places. Another learned potential climbed from 32 copies of the lowest tops. DFT tried 1 of the lowest paths, and a lower one may exist. Moves between sites and conformers are taken to be faster than the step. One calculator jumped between all these structures, which is the likely cause of any warning on its trajectory's energy.", "known_errors": ["Against 15 barriers of small molecules on Ru, Rh, Ir and NiAl, derived from measurements (three are those of functionals that match molecular beams, one of them RPBE), the mean absolute error was 0.41 eV (46% of the mean size) in rev-vdW-DF2, 0.50 (55%) in r²SCAN+rVV10, 0.35 (39%) in optB88-vdW and 0.16 (18%) in RPBE. On average rev-vdW-DF2 put the 7 from the gas 0.56 eV (77%) too low, the 5 splittings on the surface 0.29 eV (31%) too low and the 3 recombinations 0.28 eV (22%) too high. In rev-vdW-DF2, 29 differences between them of over 0.2 eV (0.87 on average) were 58% off, and 86% had the right sign. So rev-vdW-DF2 missed our pass mark (0.2 eV and 25%, with differences under 50% off and 85% right in sign). RPBE met it. Trends between faces are barely tested. No measured case had a halogen, a precursor or a large ligand, or was on Mo or a silicide.", "A random 162 steps were searched again on PET-MAD alone, about three times as hard and from another seed. In rev-vdW-DF2 its top was over 0.1 eV lower (about 14% of a typical barrier) in 24, and that much higher in 11. Only 10 of the lower ones were converged saddles that lead to the products, and those were at most 0.5 eV lower.", "As a test of the program alone, VASP made r²SCAN+rVV10 single points on the same structures for 1099 steps of smaller fragments without spin. Its barriers differed from our DFT code's by a mean 0.004 eV (0.6% of their mean size), and by at most 0.03."], "outcome": "In DFT a rough band between a minimum of the reactants and one of the products showed no saddle above both, so the top is the highest minimum on it.", "top_above_the_free_molecule_eV": {"rev-vdW-DF2": -2.16, "r²SCAN+rVV10": -2.34, "optB88-vdW": -2.12, "RPBE": -0.6, "range": "1.74 eV, 96% of their mean size (0.22 eV without RPBE)", "signs": "agree"}, "rates": {"about": "By transition-state theory, at kT/h over the highest in free energy of the top and the two sides, with no tunnelling, diffusion or count of equivalent paths. Where two fragments meet, a constant is per site, and is to be multiplied by both coverages. The adsorbate's atoms vibrate harmonically on a rigid slab, with imaginary modes and those under 50 cm⁻¹ raised to that, which understates the entropy of what is loosely bound.", "°C": [200, 300, 400], "backward": {"rev-vdW-DF2_zero_point_change_to_the_top_eV": 0.0, "rev-vdW-DF2_prefactor_over_the_top_at_300_°C_per_s": "7.4e+12", "log10_rate_constant_per_s": {"rev-vdW-DF2": [9.0, 9.7, 10.2], "r²SCAN+rVV10": [9.0, 9.7, 10.2], "optB88-vdW": [9.1, 9.8, 10.3], "RPBE": [11.3, 11.6, 11.8], "range": [2.3, 1.9, 1.6], "range_without_RPBE": [0.1, 0.1, 0.1]}}}, "in_rev-vdW-DF2": {"apart": {"H*": "H to 1 Si", "SiI3*": "I to 1 Ni (×2); Si to 1 Si; I to 1 Ni and 2 Si"}, "along_the_path": {"before": {"eV_against_the_top_on_the_structures_mesh": 0.0, "parting_Si2–H3_Å": 1.86, "bonded": "I to 1 Ni (×3); Si to 1 Si; H to 1 Si"}, "top": {"eV_against_the_top_on_the_structures_mesh": 0.0, "parting_Si2–H3_Å": 1.86, "bonded": "I to 1 Ni (×3); Si to 1 Si; H to 1 Si"}, "after": {"eV_against_the_top_on_the_structures_mesh": -0.17, "parting_Si2–H3_Å": 2.97, "bonded": "I to 1 Ni (×2); Si to 1 Si; H to 1 Si"}}, "at_the_top": {"bonds_to_the_slab_Å": {"I1–Ni(s)": [2.68], "Si2–Si(s)": [2.33], "H3–Si(s)": [1.59], "I4–Ni(s)": [2.62], "I5–Ni(s)": [2.73]}, "own_bonds_Å": {"I1–Si2": 2.78, "Si2–H3": 1.86, "Si2–I4": 2.63, "Si2–I5": 2.62}, "bader_charge_e": -0.82, "bader_charges_e": {"I1": -0.32, "Si2": 0.67, "H3": -0.62, "I4": -0.26, "I5": -0.29}, "work_function_eV": {"clean": 5.01, "with_it": 4.77}, "d_band_centre_of_the_bonded_atoms_when_clean_eV": -1.77, "largest_move_of_a_slab_atom_Å": 0.3, "wavenumbers_cm-1": "23 31 47 53 61 66 75 85 98 163 281 341 704 757 1543", "structure_Å": "I1 0.00 0.00 2.72; Si2 1.35 -2.30 1.94; H3 2.21 -3.83 1.32; I4 3.83 -1.67 2.55; I5 -0.26 -4.20 2.74; Ni(s) -0.71 0.23 0.14; Si(s) 0.74 -1.51 -0.17; Si(s) 3.02 -3.97 -0.05; Ni(s) 4.58 -2.27 0.11; Ni(s) -0.70 -4.89 0.13"}}, "notes": ["SiHI3* has no energy, as it relaxed to SiHI2* + I*."], "run_times": ["a search for a fragment's poses with the learned potential PET-MAD (85 atoms): 531 s on 16 vCPUs (AMD EPYC).", "a search for a step's saddles with the learned potential PET-MAD (85 atoms): 739 s on 16 vCPUs (Intel Xeon).", "rev-vdW-DF2 search for a saddle and its ends in our DFT code, with the learned potential PET-MAD choosing the steps, 2 runs (85 atoms): 818 to 964 s each on 16 vCPUs (Intel Xeon).", "rev-vdW-DF2 relaxation of a slab in our DFT code (80 atoms): 40 s on 16 vCPUs (Intel Xeon).", "rev-vdW-DF2 single point on a slab in our DFT code, with a search for lower electronic states, 3 runs (80 to 85 atoms): 38 to 545 s each on 16 vCPUs (Intel Xeon).", "r²SCAN+rVV10 single point on a slab in our DFT code, with a search for lower electronic states, 2 runs (80 to 85 atoms): 191 to 477 s each on 16 vCPUs (AMD EPYC, Intel Xeon).", "optB88-vdW single point on a slab in our DFT code, with a search for lower electronic states, 2 runs (80 to 85 atoms): 35 to 106 s each on 16 vCPUs (AMD EPYC, Intel Xeon).", "RPBE single point on a slab in our DFT code, with a search for lower electronic states, 2 runs (80 to 85 atoms): 28 to 77 s each on 16 vCPUs (AMD EPYC, Intel Xeon).", "searches for saddles and their ends with a learned potential, and not DFT (85 atoms): 28 s on one shared H100.", "rev-vdW-DF2 force constants of an adsorbate by finite differences in our DFT code (85 atoms): 513 s on 16 vCPUs (AMD EPYC)."]}